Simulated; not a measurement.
{"series": "Loss of Cl from BiClZ2 as a radical, in the gas", "what_changes": "the ligand Z, which stays", "about": "These values are gathered from the members' own records, and the series may have further members that aren't given here. A pair of members is compared in the methods that have both. The methods disagree on it if two put it in opposite orders, each by more than any stated margin, and it's otherwise too close to tell if one is within that margin. Signs are counted likewise. A percentage is null where the mean size is within the margin. Agreement between methods doesn't show that they're right.", "quantities": [{"quantity": "the reaction's enthalpy at 298 K, in kJ/mol", "methods_and_checks": ["Single points, in Gaussian bases, on PBE0-D3(BJ) structures, with shared vibrational and spin–orbit terms. CCSD(T) is in a triple-zeta basis, with MP2's correction to quadruple zeta. A member may never have been made. The check that follows covers only the members that are marked as within it. On 36 measured main-group bond enthalpies (nearly all to H, halogens or alkyls, and none of them to Ga or In), ωB97M-V is off by a mean of 10 kJ/mol (3.1%), and passes the marks that were set beforehand."], "members": [{"member": "BiH2Cl (Z = H)", "ωB97M-V": 296.5, "PBE0-D3(BJ)": 299.4, "r²SCAN-D4": 299.2, "ωB97M(2)": 294.6, "CCSD(T)": 288.4}, {"member": "BiMe2Cl (Z = Me)", "ωB97M-V": 327.9, "PBE0-D3(BJ)": 329.4, "r²SCAN-D4": 330.5, "ωB97M(2)": 327.0, "CCSD(T)": 320.0}, {"member": "BiCl3 (Z = Cl)", "ωB97M-V": 295.3, "PBE0-D3(BJ)": 300.4, "r²SCAN-D4": 304.6, "ωB97M(2)": 296.7, "CCSD(T)": 291.1}], "agreement": {"margin": 4.0, "all methods": {"on_each_member's_sign": {"agree": 3, "disagree": 0}, "on_each_pair's_order": {"agree": 2, "disagree": 0, "too_close_to_tell": 1}}, "PBE0-D3(BJ) against ωB97M-V": {"on_each_member's_sign": {"agree": 3, "disagree": 0}, "on_each_pair's_order": {"agree": 2, "disagree": 0, "too_close_to_tell": 1}, "mean_difference": 3.17, "mean_absolute_difference_as_percent_of_the_mean_size": 1.0, "mean_absolute_difference_in_changes_between_members_as_percent_of_their_mean_size": 11.0}, "r²SCAN-D4 against ωB97M-V": {"on_each_member's_sign": {"agree": 3, "disagree": 0}, "on_each_pair's_order": {"agree": 2, "disagree": 0, "too_close_to_tell": 1}, "mean_difference": 4.87, "mean_absolute_difference_as_percent_of_the_mean_size": 1.6, "mean_absolute_difference_in_changes_between_members_as_percent_of_their_mean_size": 20.6}, "ωB97M(2) against ωB97M-V": {"on_each_member's_sign": {"agree": 3, "disagree": 0}, "on_each_pair's_order": {"agree": 2, "disagree": 0, "too_close_to_tell": 1}, "mean_difference": -0.467, "mean_absolute_difference_as_percent_of_the_mean_size": 0.5, "mean_absolute_difference_in_changes_between_members_as_percent_of_their_mean_size": 10.1}, "CCSD(T) against ωB97M-V": {"on_each_member's_sign": {"agree": 3, "disagree": 0}, "on_each_pair's_order": {"agree": 2, "disagree": 0, "too_close_to_tell": 1}, "mean_difference": -6.73, "mean_absolute_difference_as_percent_of_the_mean_size": 2.2, "mean_absolute_difference_in_changes_between_members_as_percent_of_their_mean_size": 12.0}}}, {"quantity": "the length of the bond that breaks, in Å", "methods_and_checks": ["Relaxed in PBE0-D3(BJ), in the DFT code. On 33 measured gas-phase bond lengths, PBE0-D3(BJ) is off by a mean of 0.009 Å (0.5%), and passes the marks that were set beforehand."], "members": [{"member": "BiH2Cl (Z = H)", "PBE0-D3(BJ)": 2.449}, {"member": "BiMe2Cl (Z = Me)", "PBE0-D3(BJ)": 2.463}, {"member": "BiCl3 (Z = Cl)", "PBE0-D3(BJ)": 2.423}]}]}